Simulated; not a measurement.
{"formula": "GaAlO3", "space_group": "C2/m", "property": "point defect", "of": {"defect": "Mg on Ga's site"}, "method": {"name": "HSE06 supercell at one k-point, with the atoms relaxed from where r²SCAN left them after a search in PBEsol, and corrected for its size, with r²SCAN's changes of energy in a larger supercell of 190 atoms", "program": "VASP 6.6.1, with our DFT code for the band gap and the permittivities, and pydefect 0.10.1 for the correction", "known_error": "Only two deep acceptors' levels were checked, which were 0.06 and 0.13 eV deeper than measured; it binds localised holes less deeply than our study in r²SCAN, by up to 2 eV in the widest gaps; those tests had no larger supercell and no relaxation in the hybrid."}, "notes": ["Charges from +1 to −1 were calculated, in a supercell of 100 atoms whose images lie 10.3 Å apart. There, at one mean-value k-point, away from Γ, VASP relaxed 17 defect structures with PBEsol, and then, with r²SCAN, the best at each charge that the defect held. A relaxation stops, often at its first step in the second functional, once it is predicted to gain under 4 meV more in the first or 8 meV in the second, and that gain is counted. One that runs out of steps may have up to 50 meV left. The size correction (after Kumagai and Oba) uses a static permittivity of 8.4 to 11.1 by axis.", "Only the nearest neighbours are listed, so longer bonds may be left out.", "The remaining notes are on the crystal's structure and ground state.", "The gap in r²SCAN is typically 20 to 30% too narrow, by our tests."], "caution": "Some of these results are doubtful; see the notes after them.", "values": {"host_band_gap_eV": 5.19, "stable_charges": [0, -1], "further_charges_may_be_stable": true, "transition_levels": [{"charges": "0/-1", "above_valence_band_eV": 0.83, "below_conduction_band_eV": 4.36}], "capture_of_a_carrier": {"charge_before": 0, "captures": "electron", "zero_phonon_line_eV": 4.36, "relaxation_energy_eV": 1.38, "mean_phonon_energy_meV": 69, "huang_rhys_factor": 20.1, "classical_barrier_to_nonradiative_capture_eV": 1.61, "emission_peak_if_radiative_eV": 2.98, "emission_width_at_300_K_eV": 0.78}}, "structure": {"cell": {"a": 12.003, "b": 2.954, "c": 5.724, "beta": 104.26}, "sites": [["Ga", "4i", 0.0915, 0, 0.2969], ["Al", "4i", 0.3399, 0, 0.1816], ["O", "4i", 0.1651, 0, 0.6174], ["O", "4i", 0.1751, 0, 0.0611], ["O", "4i", 0.4988, 0, 0.2409]], "relaxed_in": "r²SCAN", "starting_structure": "an ordered model of a disordered alloy, made by putting other elements into a structure from the Materials Project or the Crystallography Open Database and relaxing it with the learned potential PET-OMat"}, "ground_state": {"method": "r²SCAN", "program": "our DFT code", "energy_above_hull_meV_per_atom": 2, "magnetic_order": "none"}, "notes_on_the_results": {"notes": ["VASP then relaxed the perfect cell and four of the defect's structures in HSE06, on the same lattice. The perfect cell's atoms moved by up to 0.01 Å, which gained 0.04 eV, and the defect's structures were given the same moves beforehand. The valence-band top is the perfect cell's highest level, moved by r²SCAN's step from its k-point to the true top. The gap of 5.19 eV is HSE06's by our DFT code on r²SCAN's structure, plus the 0.05 eV by which relaxing widened it at the cell's k-point.", "With r²SCAN, VASP also relaxed the states that are stable or nearly so in a larger supercell, of 190 atoms whose images lie 13.1 Å apart, and corrected them likewise. That changed their energies by +0.02 eV at 0 and −0.02 eV at −1. HSE06 wasn't run in that cell, and its energies at those charges are given the same changes.", "As the Fermi level rises through the gap, the defect's charge goes from 0 to −1. (0/−1) lies 0.83 eV above the valence-band top and 4.36 eV below the conduction-band bottom. No positive state was found to be stable in the gap (but no starting structure put a second hole into the first one's distortion).", "Counting from the valence-band top, the study from r²SCAN's energies, in HSE06's gap of 5.14 eV on r²SCAN's structure, has (0/−1) at 1.56 eV. That study's energy at a charge of 0 isn't plain r²SCAN's, whose self-interaction tends to spread a carrier. The trapped hole's energy is taken from its orbital, as calculated in the same structure without that carrier.", "At a charge of −1, it has 4 O at 1.90 to 1.94 Å, where Ga had 4 O at 1.82 to 1.87 Å. At a charge of 0, with one unpaired electron and 79% of the atoms' spin on one O, it has 4 O at 1.87 to 2.01 Å, where Ga had 4 O at 1.82 to 1.87 Å.", "At a charge of +1 it can rearrange, but the best such structure that was found misses being stable by 0.34 eV where it comes nearest: it has 4 O at 1.84 to 2.00 Å, where Ga had 4 O at 1.82 to 1.87 Å, and lies 0.7 Å off the site, and 2 O atoms have moved 0.7 to 0.9 Å off their sites, and two O have formed a bond of 1.50 Å.", "The defect's own relaxation in HSE06 gained 0.03 eV at +1, 0.02 eV at 0 and 0.01 eV at −1. With self-interaction taken out, the study in r²SCAN traps a hole 1.56 eV from the valence-band top, at a charge of 0. Methods can differ by half an eV or more on such a carrier, even on one structure.", "At a charge of 0 the defect can capture an electron from the conduction-band bottom, which frees 4.36 eV. The atoms then move, by 1.7 amu^½ Å in mass-weighted distance, and give 1.38 eV to phonons, so the emission peaks at 2.98 eV. Of that relaxation, 0.38 eV is the correction for the cell's size, mostly for the ions' polarisation beyond it. The motion and its forces are only those within the cell. By the forces that set off that motion, the phonons' mean energy is 69 meV, and so the Huang–Rhys factor is 20. That makes the band 0.72 eV wide at half its height in the cold, and 0.78 eV at 300 K. The two states' parabolas cross 1.6 eV up, which is the classical barrier to capture without light. Any error in HSE06's gap passes into these energies. Stiff modes rule the phonons' mean energy, so the Huang–Rhys factor is a lower bound. In our one test, HSE06 put the emission of C in GaN 0.6 eV too low.", "HSE06 often makes so wide a gap too narrow, by a few tenths of an eV or, in the widest, by over 2 eV, so levels may lie further from one edge or both than is given, and one just inside the true gap may be missed."]}, "run_times": {"this_property": ["Our DFT code, r²SCAN single point (10 atoms, 96 k-points): 6 s on 4 vCPUs (AMD EPYC).", "Our DFT code, HSE06 single point with band energies (10 atoms, 80 k-points, bands at 3 k-points): 32 s on 16 vCPUs (AMD EPYC).", "Our DFT code, r²SCAN single point with band energies (10 atoms, 200 k-points, bands at 4 k-points): 9 s on 4 vCPUs (AMD EPYC).", "Our DFT code, r²SCAN DFPT Γ-point phonons, permittivity and Born charges with their ground state (10 atoms, 96 k-points, further k-points of its own for the field's response): 14 s on 16 vCPUs (AMD EPYC).", "pydefect, finite-size charge corrections, 31 runs: 2 to 4 s each on 4 vCPUs, summing to 89 s.", "Its runs, timed or not, include those on the perfect crystal, and the semilocal search for the defect's structures."]}}